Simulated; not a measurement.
{"material": "amorphous Si₀.₈Al₀.₂O₁.₉ on InGaAs₂", "family": "amorphous insulators on silicon, germanium and other cubic channels", "design": {"channel": "InGaAs2", "host": "Si", "guest": "Al", "share": 0.2, "nitrogen": 0}, "what": "one periodic stack of amorphous Si₀.₈Al₀.₂O₁.₉ and InGaAs₂(001), with two interfaces", "formula": "Al12Ga24In24As40O126Si48", "method": "A stack is periodic, with two abrupt interfaces on InGaAs₂(001), and has no native oxide, interlayer, hydrogen or fixed charge. Both of the channel's faces end in Ga and In. The insulator has just enough extra anions to take the electrons of the faces' cut bonds. The channel is an unstrained, ordered cell of eight atoms, and not a random alloy. The insulator was melted and quenched between the faces by the learned potential PET-MAD, with every mass set to 25 u, under restraints that keep the channel whole, its back bonds free of anions, the anions apart and the film unpolarised. Then r²SCAN relaxed it for up to about eight steps at one k-point, with the channel's inner planes held, and lined up the two sides by the potentials at their atoms. The insulator's edges are medians over 6 cells of the glass alone, which PET-MAD quenched and r²SCAN relaxed. They are from PBE0 with 1/ε∞ of exact exchange, in one snapshot of PET-MAD's zero-point and 300 K vibrations. The channel's edges are HSE06's at r²SCAN's lattice, with the valence edge raised as spin–orbit coupling raises r²SCAN's. The code is our DFT code, but for the channel's lattice and spin–orbit shift and the glass's ε∞, which are VASP's.", "check_against_measurements": {"summary": "This method failed its check, against internal photoemission from one group on 12 channels and photoemission from seven groups on silicon. Between channels, a change in the insulator's conduction edge over the channel's valence edge was 0.68 eV off (root mean square), where 0.5 was allowed and predicting no change gives 0.70. A change of insulator was 0.69 eV off for electrons, against 0.64, and 0.87 for holes, against 0.92. Without silica, both were about twice as far off as predicting no change. Against internal photoemission, the conduction edges of insulators other than silica lay 0.5 eV too low on silicon, on average, and 0.5 eV too high on germanium. Barriers for holes were 0.7 eV too high on average, and Al₂O₃'s and HfO₂'s on silicon 0.9 to 2.3 eV too high. Nine of the alloy channels weren't compared, SiGe among them. The channel's gap, which the barrier for electrons subtracts, is unchecked, as are the density, the permittivity and the bonds.", "properties": {}}, "caveats": ["The potential feels no long-range field, and it sets where the ions near the interface end up, and so the interface's dipole. Melting eight pairs again in r²SCAN moved their mean barriers by up to 0.7 eV, and the standard errors leave that out.", "A stack has a gap if r²SCAN gives it over 0.3 eV at its one k-point. The others are averaged in, and the mean is unsound if they are the majority.", "By our own rule, a cell is partly crystallised if its cations' strongest Bragg peak is over half a perfect crystal's. Glassy ones have 0.15 to 0.4 of it, and some lie between.", "The hybrid's gaps of these glasses can miss those of real films by about 2 eV either way. Silica's is 9.9 eV against a measured 8.9 (Afanas'ev and Stesmans, 2000)."], "this_stack": {"electron_barrier_ev": 4.483, "hole_barrier_ev": 3.973, "r2scan_gap_at_one_k_point_ev": 1.46}, "mean_of_all_stacks": {"electron_barrier_ev": 4.375, "hole_barrier_ev": 4.082, "percent_with_a_gap": 100.0}, "partly_crystallised": false, "strongest_bragg_peak_of_the_cations": 0.144, "mean_atom_of_the_channel_faces": {"bonds_to_insulator_anions": 2.125, "bonds_to_insulator_cations": 0.125, "bonds_along_the_face": 0.0, "share_with_under_four_bonds": 0.0}, "largest_force_left_ev_angstrom": 0.148, "quench_ps": 13.8, "structure_from_learned_potential": {"lattice_angstrom": [[11.782, 0.0, 0.0], [0.0, 11.782, 0.0], [0.0, 0.0, 35.236]], "sites_fractional": [["Ga", 0.0134, 0.0262, 0.4073], ["In", 0.249, 0.2705, 0.4198], ["Ga", 0.0148, 0.5008, 0.4224], ["In", 0.2903, 0.8033, 0.4243], ["Ga", 0.5009, 0.0315, 0.4108], ["In", 0.6953, 0.2423, 0.4239], ["Ga", 0.4555, 0.5044, 0.414], ["In", 0.7422, 0.7719, 0.4144], ["As", 0.1132, 0.3806, 0.3759], ["As", 0.3777, 0.1475, 0.3714], ["As", 0.126, 0.8784, 0.3768], ["As", 0.3813, 0.6542, 0.3742], ["As", 0.5979, 0.3842, 0.3769], ["As", 0.869, 0.1461, 0.3791], ["As", 0.605, 0.8856, 0.3725], ["As", 0.89, 0.6322, 0.381], ["Ga", 0.9982, 0.2528, 0.335], ["In", 0.2555, 0.0059, 0.3333], ["Ga", 0.0011, 0.7481, 0.3354], ["In", 0.253, 0.5073, 0.3351], ["Ga", 0.5022, 0.2548, 0.3318], ["In", 0.7532, 0.0057, 0.335], ["Ga", 0.5049, 0.7547, 0.3314], ["In", 0.7542, 0.5052, 0.3374], ["As", 0.1151, 0.125, 0.2926], ["As", 0.385, 0.375, 0.2926], ["As", 0.1151, 0.625, 0.2926], ["As", 0.385, 0.875, 0.2926], ["As", 0.6151, 0.125, 0.2926], ["As", 0.885, 0.375, 0.2926], ["As", 0.6151, 0.625, 0.2926], ["As", 0.885, 0.875, 0.2926], ["Ga", 0.0, 0.0, 0.2508], ["In", 0.25, 0.25, 0.2508], ["Ga", 0.0, 0.5, 0.2508], ["In", 0.25, 0.75, 0.2508], ["Ga", 0.5, 0.0, 0.2508], ["In", 0.75, 0.25, 0.2508], ["Ga", 0.5, 0.5, 0.2508], ["In", 0.75, 0.75, 0.2508], ["As", 0.1151, 0.375, 0.209], ["As", 0.385, 0.125, 0.209], ["As", 0.1151, 0.875, 0.209], ["As", 0.385, 0.625, 0.209], ["As", 0.6151, 0.375, 0.209], ["As", 0.885, 0.125, 0.209], ["As", 0.6151, 0.875, 0.209], ["As", 0.885, 0.625, 0.209], ["Ga", 0.0, 0.25, 0.1672], ["In", 0.25, 0.0, 0.1672], ["Ga", 0.0, 0.75, 0.1672], ["In", 0.25, 0.5, 0.1672], ["Ga", 0.5, 0.25, 0.1672], ["In", 0.75, 0.0, 0.1672], ["Ga", 0.5, 0.75, 0.1672], ["In", 0.75, 0.5, 0.1672], ["As", 0.1151, 0.125, 0.1254], ["As", 0.385, 0.375, 0.1254], ["As", 0.1151, 0.625, 0.1254], ["As", 0.385, 0.875, 0.1254], ["As", 0.6151, 0.125, 0.1254], ["As", 0.885, 0.375, 0.1254], ["As", 0.6151, 0.625, 0.1254], ["As", 0.885, 0.875, 0.1254], ["Ga", 0.0045, 0.0022, 0.083], ["In", 0.245, 0.2553, 0.0824], ["Ga", 0.9924, 0.5072, 0.0852], ["In", 0.2491, 0.755, 0.0821], ["Ga", 0.5004, 0.9937, 0.0843], ["In", 0.7558, 0.2506, 0.082], ["Ga", 0.5034, 0.4976, 0.0851], ["In", 0.7476, 0.7513, 0.0844], ["As", 0.1138, 0.3981, 0.0433], ["As", 0.3783, 0.1136, 0.0438], ["As", 0.1183, 0.8851, 0.0395], ["As", 0.4091, 0.6369, 0.0465], ["As", 0.6117, 0.3725, 0.0412], ["As", 0.9109, 0.1437, 0.0397], ["As", 0.6168, 0.8739, 0.0414], ["As", 0.8852, 0.6337, 0.0419], ["Ga", 0.0403, 0.2715, 0.9943], ["In", 0.2464, 0.0178, 0.9918], ["Ga", 0.9794, 0.7818, 0.9999], ["In", 0.262, 0.5284, 0.0095], ["Ga", 0.5193, 0.213, 0.0066], ["In", 0.7487, 0.0232, 0.0119], ["Ga", 0.5267, 0.7314, 0.9971], ["In", 0.7401, 0.5129, 0.0043], ["O", 0.8783, 0.2407, 0.7115], ["O", 0.8285, 0.4814, 0.5234], ["O", 0.6864, 0.15, 0.611], ["O", 0.5323, 0.3385, 0.5276], ["O", 0.7306, 0.0869, 0.7275], ["O", 0.1543, 0.7606, 0.7533], ["O", 0.3816, 0.4252, 0.5723], ["O", 0.1391, 0.5445, 0.92], ["Al", 0.1611, 0.2396, 0.5812], ["O", 0.4463, 0.0594, 0.8232], ["O", 0.3772, 0.967, 0.4422], ["Si", 0.7155, 0.0727, 0.5745], ["O", 0.8544, 0.3776, 0.8239], ["Si", 0.9029, 0.9693, 0.9396], ["Si", 0.056, 0.5729, 0.5868], ["Si", 0.2906, 0.2903, 0.9625], ["O", 0.0221, 0.6179, 0.5436], ["O", 0.2121, 0.268, 0.7291], ["O", 0.3616, 0.5402, 0.9159], ["O", 0.6242, 0.746, 0.4592], ["O", 0.7956, 0.7141, 0.9122], ["O", 0.7916, 0.9572, 0.9111], ["O", 0.0208, 0.6563, 0.6214], ["Si", 0.7208, 0.5204, 0.7294], ["O", 0.2524, 0.262, 0.6211], ["Si", 0.463, 0.5674, 0.8852], ["O", 0.8705, 0.9648, 0.5106], ["O", 0.242, 0.4544, 0.8589], ["Si", 0.5461, 0.964, 0.8204], ["Al", 0.9559, 0.2071, 0.912], ["Si", 0.8169, 0.4568, 0.4787], ["O", 0.7618, 0.5748, 0.4596], ["Si", 0.9221, 0.0697, 0.5364], ["Si", 0.8055, 0.7653, 0.7288], ["O", 0.3905, 0.9747, 0.5753], ["O", 0.9352, 0.4722, 0.8867], ["Al", 0.8466, 0.8237, 0.8877], ["O", 0.173, 0.9002, 0.5959], ["O", 0.9645, 0.8775, 0.6268], ["Si", 0.6907, 0.2866, 0.6169], ["O", 0.8813, 0.9039, 0.9796], ["Si", 0.1926, 0.4684, 0.8164], ["O", 0.9381, 0.0979, 0.9448], ["Al", 0.7457, 0.5686, 0.553], ["Al", 0.2771, 0.9248, 0.6812], ["O", 0.4795, 0.4739, 0.7874], ["O", 0.3739, 0.1582, 0.8872], ["O", 0.371, 0.4277, 0.7269], ["Si", 0.744, 0.3786, 0.7973], ["O", 0.4217, 0.7887, 0.9643], ["Si", 0.1259, 0.0842, 0.852], ["Si", 0.8355, 0.338, 0.6822], ["Si", 0.1719, 0.7236, 0.7965], ["O", 0.1395, 0.8931, 0.6898], ["O", 0.0052, 0.6968, 0.958], ["Si", 0.6444, 0.9863, 0.7368], ["Si", 0.4446, 0.8711, 0.9289], ["O", 0.7148, 0.3076, 0.6618], ["O", 0.4814, 0.4499, 0.8634], ["O", 0.5979, 0.0475, 0.553], ["O", 0.9932, 0.0303, 0.5728], ["O", 0.0082, 0.829, 0.5545], ["O", 0.163, 0.7632, 0.9099], ["O", 0.2755, 0.5147, 0.5114], ["O", 0.8157, 0.4555, 0.7049], ["O", 0.1908, 0.3391, 0.5467], ["Si", 0.0963, 0.0745, 0.4773], ["Si", 0.0353, 0.9105, 0.5902], ["O", 0.1673, 0.9738, 0.8767], ["O", 0.3086, 0.6791, 0.4635], ["O", 0.5783, 0.8811, 0.923], ["Si", 0.4206, 0.1244, 0.7173], ["O", 0.6371, 0.135, 0.9894], ["O", 0.0313, 0.957, 0.4613], ["O", 0.5653, 0.6596, 0.6569], ["O", 0.692, 0.5557, 0.5988], ["O", 0.9752, 0.9209, 0.7551], ["O", 0.2463, 0.3481, 0.9239], ["O", 0.4119, 0.2143, 0.9568], ["O", 0.6458, 0.6439, 0.9774], ["O", 0.0547, 0.1702, 0.8785], ["O", 0.1894, 0.5396, 0.5824], ["Al", 0.6997, 0.6226, 0.9297], ["Si", 0.948, 0.7263, 0.5339], ["O", 0.5244, 0.0344, 0.7169], ["O", 0.4498, 0.637, 0.7297], ["O", 0.4329, 0.0552, 0.5084], ["Si", 0.276, 0.1692, 0.6516], ["O", 0.5776, 0.1139, 0.9142], ["O", 0.8002, 0.3333, 0.5938], ["O", 0.5724, 0.3411, 0.6022], ["O", 0.7426, 0.4981, 0.7743], ["O", 0.2636, 0.7943, 0.8226], ["O", 0.1861, 0.2045, 0.9773], ["O", 0.8927, 0.122, 0.7769], ["Al", 0.5884, 0.4272, 0.4966], ["Al", 0.9298, 0.748, 0.6466], ["O", 0.3364, 0.3775, 0.9931], ["O", 0.2151, 0.592, 0.7988], ["O", 0.2985, 0.0473, 0.7202], ["O", 0.1574, 0.1446, 0.6754], ["O", 0.8089, 0.1387, 0.5476], ["Si", 0.6516, 0.6677, 0.622], ["O", 0.7843, 0.4858, 0.9435], ["Si", 0.3717, 0.1604, 0.841], ["O", 0.3391, 0.1929, 0.4606], ["O", 0.3241, 0.4559, 0.4397], ["O", 0.2095, 0.1038, 0.5708], ["O", 0.7095, 0.3632, 0.4737], ["Si", 0.3421, 0.0649, 0.4754], ["Si", 0.9354, 0.4769, 0.8402], ["O", 0.4112, 0.2196, 0.751], ["O", 0.1054, 0.1373, 0.4361], ["O", 0.3954, 0.0014, 0.9423], ["O", 0.8561, 0.7397, 0.7706], ["O", 0.7818, 0.7343, 0.6321], ["O", 0.6156, 0.7614, 0.5905], ["Si", 0.2546, 0.5527, 0.4676], ["O", 0.146, 0.9515, 0.9515], ["Si", 0.4741, 0.5078, 0.7419], ["O", 0.0481, 0.7376, 0.8163], ["O", 0.1244, 0.5544, 0.4534], ["O", 0.9215, 0.7707, 0.6997], ["O", 0.2168, 0.0296, 0.4918], ["O", 0.9736, 0.4656, 0.5901], ["Al", 0.0579, 0.8358, 0.725], ["O", 0.7115, 0.8692, 0.7235], ["O", 0.4253, 0.277, 0.8252], ["O", 0.9772, 0.3316, 0.948], ["Al", 0.6475, 0.9915, 0.9001], ["Si", 0.6375, 0.6215, 0.4739], ["Si", 0.2463, 0.4731, 0.9039], ["Si", 0.2578, 0.4549, 0.5529], ["O", 0.3868, 0.8301, 0.6812], ["O", 0.0574, 0.4507, 0.8213], ["O", 0.7316, 0.6534, 0.7185], ["O", 0.8436, 0.8969, 0.4366], ["Al", 0.7527, 0.8135, 0.587], ["O", 0.9354, 0.3517, 0.6521], ["O", 0.8858, 0.599, 0.8284], ["Si", 0.3152, 0.3263, 0.7512], ["Si", 0.812, 0.1806, 0.746], ["O", 0.5414, 0.5247, 0.4593], ["Si", 0.1308, 0.6664, 0.9421], ["O", 0.2137, 0.6628, 0.978], ["O", 0.6285, 0.5702, 0.518], ["O", 0.9807, 0.8912, 0.9096], ["O", 0.8311, 0.2835, 0.9026], ["O", 0.2941, 0.0295, 0.6388], ["O", 0.5776, 0.6046, 0.9046], ["Si", 0.8736, 0.4018, 0.9205], ["Si", 0.9128, 0.8908, 0.4751], ["O", 0.6405, 0.9785, 0.8521], ["O", 0.6113, 0.9702, 0.7803], ["Si", 0.9115, 0.7265, 0.8127], ["O", 0.017, 0.2479, 0.5917], ["O", 0.0967, 0.0978, 0.7511], ["Si", 0.9999, 0.0369, 0.7763], ["O", 0.8573, 0.82, 0.84], ["O", 0.4809, 0.8433, 0.8227], ["Si", 0.9342, 0.3447, 0.6058], ["Si", 0.1262, 0.8949, 0.911], ["O", 0.6353, 0.359, 0.8237], ["Si", 0.464, 0.0705, 0.5523], ["O", 0.4131, 0.6559, 0.8545], ["O", 0.2552, 0.3757, 0.7894], ["O", 0.7388, 0.2761, 0.7672], ["O", 0.4343, 0.194, 0.5704], ["Si", 0.4765, 0.3261, 0.5691], ["Si", 0.503, 0.3903, 0.8236], ["Al", 0.4671, 0.7135, 0.6884], ["O", 0.0126, 0.1333, 0.5076], ["O", 0.2368, 0.1437, 0.8321], ["O", 0.9204, 0.4172, 0.4531], ["O", 0.5937, 0.4737, 0.7217], ["O", 0.3771, 0.8468, 0.8893], ["Si", 0.447, 0.1204, 0.9233], ["O", 0.6047, 0.1055, 0.4388], ["O", 0.7721, 0.9541, 0.5853], ["Si", 0.2655, 0.0007, 0.5921], ["O", 0.9348, 0.7606, 0.4893], ["Si", 0.1807, 0.1384, 0.72], ["Si", 0.3803, 0.7863, 0.8471], ["O", 0.8168, 0.7112, 0.5523], ["O", 0.3923, 0.1881, 0.677], ["O", 0.0464, 0.0306, 0.8192]]}, "structure_after_r2scan": {"lattice_angstrom": [[11.782, 0.0, 0.0], [0.0, 11.782, 0.0], [0.0, 0.0, 35.236]], "sites_fractional": [["Ga", 0.0131, 0.0141, 0.4076], ["In", 0.2466, 0.2564, 0.4221], ["Ga", 0.0117, 0.491, 0.4205], ["In", 0.2925, 0.7848, 0.4255], ["Ga", 0.4986, 0.0213, 0.4108], ["In", 0.7001, 0.2285, 0.4237], ["Ga", 0.4535, 0.4866, 0.415], ["In", 0.7318, 0.7516, 0.4152], ["As", 0.1129, 0.368, 0.3761], ["As", 0.3761, 0.1416, 0.3721], ["As", 0.126, 0.8666, 0.3779], ["As", 0.3836, 0.6418, 0.3751], ["As", 0.5986, 0.3736, 0.3776], ["As", 0.87, 0.1362, 0.3793], ["As", 0.6034, 0.8763, 0.3732], ["As", 0.8877, 0.6257, 0.3805], ["Ga", 0.9955, 0.2479, 0.3347], ["In", 0.2507, 0.0002, 0.3344], ["Ga", 0.998, 0.7458, 0.3356], ["In", 0.2488, 0.5014, 0.3359], ["Ga", 0.4991, 0.2506, 0.332], ["In", 0.7493, 0.9999, 0.3354], ["Ga", 0.5012, 0.7503, 0.3315], ["In", 0.7503, 0.5003, 0.3377], ["As", 0.1151, 0.125, 0.2926], ["As", 0.385, 0.375, 0.2926], ["As", 0.1151, 0.625, 0.2926], ["As", 0.385, 0.875, 0.2926], ["As", 0.6151, 0.125, 0.2926], ["As", 0.885, 0.375, 0.2926], ["As", 0.6151, 0.625, 0.2926], ["As", 0.885, 0.875, 0.2926], ["Ga", 0.0, 0.0, 0.2508], ["In", 0.25, 0.25, 0.2508], ["Ga", 0.0, 0.5, 0.2508], ["In", 0.25, 0.75, 0.2508], ["Ga", 0.5, 0.0, 0.2508], ["In", 0.75, 0.25, 0.2508], ["Ga", 0.5, 0.5, 0.2508], ["In", 0.75, 0.75, 0.2508], ["As", 0.1151, 0.375, 0.209], ["As", 0.385, 0.125, 0.209], ["As", 0.1151, 0.875, 0.209], ["As", 0.385, 0.625, 0.209], ["As", 0.6151, 0.375, 0.209], ["As", 0.885, 0.125, 0.209], ["As", 0.6151, 0.875, 0.209], ["As", 0.885, 0.625, 0.209], ["Ga", 0.0, 0.25, 0.1672], ["In", 0.25, 0.0, 0.1672], ["Ga", 0.0, 0.75, 0.1672], ["In", 0.25, 0.5, 0.1672], ["Ga", 0.5, 0.25, 0.1672], ["In", 0.75, 0.0, 0.1672], ["Ga", 0.5, 0.75, 0.1672], ["In", 0.75, 0.5, 0.1672], ["As", 0.1151, 0.125, 0.1254], ["As", 0.385, 0.375, 0.1254], ["As", 0.1151, 0.625, 0.1254], ["As", 0.385, 0.875, 0.1254], ["As", 0.6151, 0.125, 0.1254], ["As", 0.885, 0.375, 0.1254], ["As", 0.6151, 0.625, 0.1254], ["As", 0.885, 0.875, 0.1254], ["Ga", 0.0063, 0.9995, 0.0827], ["In", 0.2472, 0.2524, 0.0819], ["Ga", 0.9955, 0.5041, 0.0847], ["In", 0.2506, 0.7522, 0.0819], ["Ga", 0.501, 0.9926, 0.0837], ["In", 0.7575, 0.2485, 0.082], ["Ga", 0.505, 0.4957, 0.0854], ["In", 0.7481, 0.7507, 0.084], ["As", 0.1151, 0.3929, 0.0422], ["As", 0.3753, 0.1068, 0.0425], ["As", 0.1165, 0.8779, 0.0387], ["As", 0.4087, 0.6317, 0.046], ["As", 0.6109, 0.3689, 0.0416], ["As", 0.912, 0.1393, 0.0391], ["As", 0.6152, 0.8702, 0.0401], ["As", 0.8853, 0.6289, 0.0421], ["Ga", 0.0396, 0.2623, 0.9941], ["In", 0.2422, 0.0064, 0.9902], ["Ga", 0.9771, 0.7709, 0.999], ["In", 0.2669, 0.5184, 0.0076], ["Ga", 0.5209, 0.2066, 0.008], ["In", 0.7507, 0.0181, 0.0109], ["Ga", 0.5281, 0.722, 0.9966], ["In", 0.7425, 0.5055, 0.0047], ["O", 0.8729, 0.2181, 0.7099], ["O", 0.8347, 0.4709, 0.5209], ["O", 0.674, 0.1235, 0.6109], ["O", 0.5363, 0.3052, 0.5269], ["O", 0.7228, 0.0666, 0.7263], ["O", 0.155, 0.7407, 0.7525], ["O", 0.3772, 0.3893, 0.5686], ["O", 0.1351, 0.5302, 0.9189], ["Al", 0.1544, 0.2074, 0.5791], ["O", 0.436, 0.0373, 0.8194], ["O", 0.3734, 0.9505, 0.4404], ["Si", 0.7068, 0.0407, 0.5762], ["O", 0.8499, 0.3567, 0.8241], ["Si", 0.8964, 0.9529, 0.9382], ["Si", 0.0568, 0.5375, 0.5874], ["Si", 0.2869, 0.276, 0.9611], ["O", 0.0355, 0.5948, 0.5452], ["O", 0.2077, 0.243, 0.7281], ["O", 0.3573, 0.52, 0.9151], ["O", 0.6087, 0.7202, 0.458], ["O", 0.7916, 0.6966, 0.9105], ["O", 0.7851, 0.9387, 0.9097], ["O", 0.032, 0.6142, 0.6249], ["Si", 0.7167, 0.497, 0.7288], ["O", 0.2481, 0.2319, 0.6182], ["Si", 0.461, 0.5449, 0.8852], ["O", 0.867, 0.9307, 0.5128], ["O", 0.2379, 0.4366, 0.8578], ["Si", 0.5401, 0.9459, 0.8186], ["Al", 0.9502, 0.1915, 0.9114], ["Si", 0.8165, 0.4425, 0.4768], ["O", 0.7537, 0.5567, 0.4578], ["Si", 0.914, 0.0377, 0.5384], ["Si", 0.8034, 0.7412, 0.7282], ["O", 0.3806, 0.9411, 0.5744], ["O", 0.9327, 0.4543, 0.8862], ["Al", 0.8424, 0.8066, 0.8863], ["O", 0.1641, 0.8705, 0.6005], ["O", 0.9403, 0.8169, 0.6161], ["Si", 0.6829, 0.2596, 0.616], ["O", 0.8774, 0.8904, 0.9787], ["Si", 0.1879, 0.4464, 0.8152], ["O", 0.9291, 0.0818, 0.9434], ["Al", 0.752, 0.5511, 0.553], ["Al", 0.2714, 0.8969, 0.6802], ["O", 0.4748, 0.4537, 0.7868], ["O", 0.3725, 0.1338, 0.8848], ["O", 0.3683, 0.4009, 0.7263], ["Si", 0.7407, 0.3561, 0.7969], ["O", 0.421, 0.7724, 0.9636], ["Si", 0.1195, 0.0673, 0.8507], ["Si", 0.8297, 0.3154, 0.6807], ["Si", 0.1703, 0.7013, 0.7956], ["O", 0.1321, 0.866, 0.6873], ["O", 0.0029, 0.6823, 0.9578], ["Si", 0.6404, 0.9627, 0.7352], ["Si", 0.4394, 0.8534, 0.9275], ["O", 0.7092, 0.2842, 0.6606], ["O", 0.4774, 0.4279, 0.8628], ["O", 0.5916, 0.0095, 0.5539], ["O", 0.9823, 0.998, 0.5758], ["O", 0.0291, 0.8076, 0.5478], ["O", 0.1565, 0.7484, 0.9085], ["O", 0.2648, 0.4873, 0.5108], ["O", 0.8106, 0.4332, 0.7033], ["O", 0.1882, 0.3, 0.5427], ["Si", 0.0898, 0.0485, 0.4787], ["Si", 0.0318, 0.8758, 0.5874], ["O", 0.1623, 0.9579, 0.8756], ["O", 0.3086, 0.6569, 0.4641], ["O", 0.572, 0.8634, 0.9194], ["Si", 0.4159, 0.0987, 0.7158], ["O", 0.6419, 0.1368, 0.9901], ["O", 0.0229, 0.9345, 0.461], ["O", 0.5611, 0.6322, 0.6546], ["O", 0.6921, 0.5258, 0.5974], ["O", 0.9729, 0.8955, 0.7545], ["O", 0.2375, 0.3314, 0.9228], ["O", 0.4026, 0.1966, 0.9545], ["O", 0.6479, 0.6348, 0.9773], ["O", 0.0469, 0.1527, 0.8772], ["O", 0.1856, 0.4909, 0.5833], ["Al", 0.6976, 0.6064, 0.9295], ["Si", 0.9587, 0.6997, 0.5332], ["O", 0.5193, 0.0085, 0.715], ["O", 0.4445, 0.6116, 0.7276], ["O", 0.4283, 0.0225, 0.5078], ["Si", 0.2724, 0.1429, 0.6499], ["O", 0.5737, 0.096, 0.9156], ["O", 0.7925, 0.3024, 0.5919], ["O", 0.5641, 0.3133, 0.6017], ["O", 0.7406, 0.4747, 0.7734], ["O", 0.2626, 0.7699, 0.822], ["O", 0.1824, 0.1921, 0.9773], ["O", 0.8885, 0.0969, 0.7746], ["Al", 0.5915, 0.4021, 0.4984], ["Al", 0.9334, 0.6998, 0.6485], ["O", 0.3359, 0.3656, 0.9905], ["O", 0.2106, 0.569, 0.7968], ["O", 0.2933, 0.0212, 0.7182], ["O", 0.1533, 0.1211, 0.6737], ["O", 0.7995, 0.1058, 0.5483], ["Si", 0.6565, 0.6374, 0.6219], ["O", 0.7851, 0.4726, 0.9441], ["Si", 0.366, 0.1392, 0.8388], ["O", 0.3326, 0.171, 0.4626], ["O", 0.3192, 0.4365, 0.439], ["O", 0.1982, 0.0686, 0.5703], ["O", 0.7127, 0.3446, 0.4741], ["Si", 0.3367, 0.0412, 0.4754], ["Si", 0.9317, 0.4563, 0.8398], ["O", 0.4055, 0.1927, 0.7498], ["O", 0.0981, 0.1196, 0.4389], ["O", 0.3898, 0.9829, 0.9414], ["O", 0.8533, 0.7167, 0.7699], ["O", 0.7865, 0.6864, 0.6378], ["O", 0.6402, 0.7386, 0.5919], ["Si", 0.25, 0.5328, 0.4676], ["O", 0.1389, 0.9373, 0.9504], ["Si", 0.4696, 0.4836, 0.7411], ["O", 0.0462, 0.7157, 0.8151], ["O", 0.1208, 0.5396, 0.4526], ["O", 0.9231, 0.742, 0.6997], ["O", 0.2119, 0.0009, 0.491], ["O", 0.96, 0.4414, 0.5874], ["Al", 0.0556, 0.8113, 0.7244], ["O", 0.7125, 0.8476, 0.7223], ["O", 0.4205, 0.2561, 0.8235], ["O", 0.9757, 0.3163, 0.9472], ["Al", 0.6417, 0.9765, 0.8984], ["Si", 0.6297, 0.5982, 0.4742], ["Si", 0.2405, 0.4563, 0.9028], ["Si", 0.2524, 0.4168, 0.5505], ["O", 0.38, 0.8012, 0.6791], ["O", 0.0529, 0.4283, 0.8205], ["O", 0.7275, 0.6305, 0.7183], ["O", 0.8321, 0.8716, 0.4393], ["Al", 0.7823, 0.788, 0.5952], ["O", 0.9284, 0.3293, 0.6499], ["O", 0.8827, 0.5783, 0.8276], ["Si", 0.3105, 0.3007, 0.7506], ["Si", 0.8071, 0.1582, 0.7446], ["O", 0.5363, 0.4971, 0.4614], ["Si", 0.1276, 0.6523, 0.9411], ["O", 0.2137, 0.6511, 0.9761], ["O", 0.6307, 0.5477, 0.5186], ["O", 0.9748, 0.8757, 0.9081], ["O", 0.8255, 0.2691, 0.9031], ["O", 0.2911, 0.0026, 0.6382], ["O", 0.5748, 0.5787, 0.9059], ["Si", 0.8713, 0.3865, 0.9207], ["Si", 0.9087, 0.8623, 0.4759], ["O", 0.633, 0.9716, 0.8501], ["O", 0.605, 0.9456, 0.7784], ["Si", 0.9094, 0.7053, 0.812], ["O", 0.0112, 0.224, 0.5897], ["O", 0.0927, 0.0713, 0.7489], ["Si", 0.9962, 0.0132, 0.7749], ["O", 0.8552, 0.8008, 0.8386], ["O", 0.4801, 0.8234, 0.8233], ["Si", 0.9256, 0.3187, 0.6037], ["Si", 0.1201, 0.88, 0.91], ["O", 0.6307, 0.3368, 0.8227], ["Si", 0.4586, 0.0353, 0.5519], ["O", 0.415, 0.6356, 0.8545], ["O", 0.2489, 0.3522, 0.7883], ["O", 0.7369, 0.2534, 0.7669], ["O", 0.4306, 0.1605, 0.5691], ["Si", 0.4738, 0.2922, 0.5674], ["Si", 0.4988, 0.3693, 0.8228], ["Al", 0.4619, 0.6851, 0.6858], ["O", 0.0072, 0.1015, 0.5106], ["O", 0.2304, 0.1267, 0.8309], ["O", 0.9161, 0.404, 0.4494], ["O", 0.5899, 0.4492, 0.7213], ["O", 0.3692, 0.8264, 0.8888], ["Si", 0.4415, 0.1024, 0.9224], ["O", 0.602, 0.0968, 0.4382], ["O", 0.7671, 0.9298, 0.5906], ["Si", 0.2581, 0.9694, 0.5926], ["O", 0.9358, 0.7306, 0.4885], ["Si", 0.1766, 0.114, 0.7182], ["Si", 0.3784, 0.7648, 0.8469], ["O", 0.8337, 0.6872, 0.5554], ["O", 0.3875, 0.1632, 0.6756], ["O", 0.042, 0.0115, 0.8178]]}, "definitions": "The barrier for holes is the channel's valence edge less the insulator's, and that for electrons is the insulator's conduction edge less the channel's. By our own rule, the glass's valence edge passes over one filled level for every 20 anions, which in oxides usually puts it 0.2 to 0.7 eV under the highest, and with nitrogen can put it further. Its conduction edge passes over up to as many empty levels that are spread over fewer than ten atoms.", "run_times": ["r²SCAN and HSE06 on the channel's crystal in our DFT code (8 atoms): 279 s on 16 vCPUs (AMD EPYC).", "melt, quench and vibrations of the glass with PET-MAD, 6 runs (116 atoms): 2,184 to 2,346 s each on 4 vCPUs (AMD EPYC).", "r²SCAN relaxation of the glass in our DFT code, 6 runs (116 atoms): 107 to 225 s each on 16 vCPUs (AMD EPYC, Intel Xeon).", "levels of the glass in our DFT code, once with HSE06 and twice with dielectric-dependent PBE0, 6 runs (116 atoms): 189 to 423 s each on 16 vCPUs (AMD EPYC).", "melt and quench of the insulator on the channel with PET-MAD, 10 runs (274 atoms): 495 to 1,045 s each on 16 vCPUs (AMD EPYC, Intel Xeon).", "r²SCAN relaxation of the stack in our DFT code, 10 runs (274 atoms): 295 to 503 s each on 16 vCPUs (AMD EPYC, Intel Xeon)."]}